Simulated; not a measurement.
{"formula": "Ni14GaAl", "space_group": "P4/mmm", "property": "magnetocrystalline anisotropy and orbital moments", "method": {"name": "r²SCAN with spin–orbit coupling, in the projected form, by second variation, summed by tetrahedra, without the spins' canting", "program": "dft", "known_error": "On 20 ferromagnetic metals in our tests, given their measured structures and orders, it had the measured easy direction for 16 and the anisotropy constant within a factor of two for 10, but another order can reverse its sign. r²SCAN has no unique form for spins that can tilt. On 60 random magnets with small cells, in the DFT code but with smearing, older PAW data and coarser k-meshes, the spin–orbit part in its multicollinear form, which we trust less, differed from the projected form's by a median of 21%, and had the other sign for 6."}, "notes": ["The anisotropy field is 2K/M, the magnetic hardness is √(K/μ₀M²), and the bound on the energy product is for a coercivity as large as that field.", "The anisotropy is for 0 K, and includes the dipolar energy. We haven't tested the orbital moments against measurements.", "An element's sites are numbered as they come in the structure.", "The remaining notes are on the crystal's structure and ground state.", "r²SCAN can give a metal moments that are too large, or that the real one lacks, and can choose the wrong order."], "structure": {"cell": {"a": 4.963, "c": 7.013}, "sites": [["Ni", "1a", 0, 0, 0], ["Ni", "1c", 0.5, 0.5, 0], ["Ni", "2e", 0, 0.5, 0.5], ["Ni", "2f", 0, 0.5, 0], ["Ni", "8r", 0.2504, 0.2504, 0.2446], ["Ga", "1b", 0, 0, 0.5], ["Al", "1d", 0.5, 0.5, 0.5]], "relaxed_in": "r²SCAN", "starting_structure": "a calculated one from the Alexandria database"}, "values": {"anisotropy_constant_MJ_per_m3": 0.14, "anisotropy_energy_meV_per_magnetic_atom": 0.013, "easy_axis": "c", "direction_is_clear_of_the_k_point_error": true, "anisotropy_field_T": 0.63, "magnetic_hardness_parameter": 0.74, "bound_on_the_energy_product_kJ_per_m3": 66, "spin_magnetisation_T": 0.58, "orbital_moments_μB": {"spins along c": {"Ni1": 0.069, "Ni2": 0.069, "Ni3": 0.019, "Ni4": 0.047, "Ni5": 0.042}, "spins along a": {"Ni1": 0.082, "Ni2": 0.079, "Ni3": 0.03, "Ni4": 0.046, "Ni5": 0.038}}}, "ground_state": {"method": "r²SCAN", "program": "dft", "energy_above_hull_meV_per_atom": 23, "magnetic_order": "ferromagnetic"}, "notes_on_the_results": {"notes": ["Spin–orbit coupling is added to the collinear state by second variation. In r²SCAN the spin moments within atomic spheres are Ni1 0.93, Ni2 0.94, Ni3 0.45, Ni4 0.77, Ni5 0.64, Al −0.04 μB. The magnetic atoms are taken to be those of Ni1, Ni2, Ni4 and Ni5.", "The easy axis is c. Spins at right angles to it, along a, cost 0.0130 meV per magnetic atom more, so K = 0.145 MJ/m³, to within about 0.044 from the k-points and how they are summed.", "In meV per magnetic atom, the energy along a less that along c is made of +0.0067 from spin–orbit coupling in second variation with smearing, +0.0079 from removing the smearing and −0.0016 from the dipolar fields between the atoms (without a sample's shape). Half the change in each element's spin–orbit energy is Ni +0.0071, Ga +0.0000, Al +0.0000. That splits what two elements cause together equally between them, and would add up to the first part if second order were exact. The shares leave out what removing the smearing adds, so they are at best a rough guide to which element causes the anisotropy.", "Orbital moments are means over a site's atoms, projected on orthogonalised (Löwdin) atomic orbitals, in second variation, and positive where parallel to the atom's spin.", "The dipolar part is summed over the spin density of the run without spin–orbit coupling. It leaves out each atom's field on itself, taking an atom to be all the points that lie nearest to it.", "In its projected form, r²SCAN sees the spin density only along the direction that is being tested, so a tilt of the spins away from that direction has no exchange field. Symmetry lets the spins cant when they lie along some of these directions. The projected form leaves out the energy of that canting, which can exceed the whole anisotropy, and reverse its sign.", "The finest k-mesh has 1,728 points. The directions' energies are summed on it by tetrahedra, which have no smearing but converge more slowly with the k-mesh. The density, the spin and orbital moments and the elements' shares have a Gaussian smearing of 0.1 eV. The PAW data and the cutoff, of 528 eV, are the defaults of the DFT code."]}, "run_times": {"this_property": ["r²SCAN single point (16 atoms, 216 k-points, spin-polarised): 64 s on 4 vCPUs (Intel Xeon).", "NumPy and SciPy, dipolar sum over the spin density: 14 s on 4 vCPUs (Intel Xeon).", "r²SCAN single point with force-theorem magnetic anisotropy, continued from the converged state (16 atoms, 216 k-points, 1,728-point k-mesh for the non-self-consistent bands, spin-polarised): 16 min on 4 vCPUs (Intel Xeon).", "Together these used 70 vCPU-minutes."]}}